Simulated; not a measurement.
{"formula": "RbNaCo2Cl6", "space_group": "C2/c", "property": "orbital make-up of the electronic states", "method": {"name": "r²SCAN+U+rVV10 (U = 2.3 eV on Co), with Löwdin's projections of the states", "program": "our DFT code", "known_error": "In our tests on eleven compounds of Cr to Ni, VASP's U, which acts on other orbitals than our DFT code's, gave the d states 1 to 9 points more of the valence edge, in one made the lowest empty state another band's, and moved the d states' centre up by up to 0.4 eV and the anion's p down by up to 0.6 in the five where those were compared, while another choice of orbitals often changes a share by 10 to 60% of itself."}, "notes": ["Our DFT code projects the states on free atoms' orbitals, made orthogonal by Löwdin's method, and our own script averages over energy, so counts and shares are approximate.", "A shell's centre is the mean energy of the middle 80% of its filled states, over all its element's atoms, and its marks are the means around their 10% and 90% points. Its count includes its share of the bonds, so a formally empty shell has one too.", "Energies are from the valence-band top, and states are counted down to −12 eV, or −17 for Rb 4p and Cl 3p. A shell may have gaps between its marks, so its centre is a mean and needn't be a level. Weight in a distant band can pull a mark far out, and the centre too.", "The U lowers the filled states of the shell that it acts on and raises the empty ones, so these figures depend on its size.", "The shares of the highest filled and the lowest empty state are means over any states that are degenerate with them. Those within 0.3 eV can differ, since a flatter band nearby can outweigh that state.", "The rest of the states lies in shells that aren't named, such as most elements' outer s, or in no orbital, as between the atoms. Most metals' empty p shells aren't projected on, so their neighbours' counts and shares take in part of that weight.", "These states are calculated without spin–orbit coupling, which would split Rb 4p.", "The remaining notes are on the crystal's structure and ground state.", "In our tests on five chlorides and bromides, the gap in r²SCAN with a U was up to 1.5 eV too narrow.", "r²SCAN+U+rVV10 can choose the wrong magnetic order, or give one to a crystal that really has none."], "caution": "The crystal's structure or ground state is in some doubt; see the notes after the results.", "values": {"filled_shells": {"Rb 4p": {"electrons_per_atom": 6.0, "centre_eV": -8.88, "lower_mark_eV": -9.0, "upper_mark_eV": -8.8}, "Co 3d": {"electrons_per_atom": 7.2, "centre_eV": -2.9, "lower_mark_eV": -4.7, "upper_mark_eV": -0.4}, "Cl 3p": {"electrons_per_atom": 5.6, "centre_eV": -1.76, "lower_mark_eV": -3.7, "upper_mark_eV": -0.5}}, "shares_within_0.3_eV_of_the_valence_band_top_percent": {"Cl 3p": 61, "Co 3d": 37, "the rest": 1}, "shares_within_0.3_eV_of_the_conduction_band_bottom_percent": {"Co 3d": 86, "Cl 3p": 9, "the rest": 5}, "shares_of_the_highest_filled_state_percent": {"Cl 3p": 59, "Co 3d": 40, "the rest": 1}, "shares_of_the_lowest_empty_state_percent": {"Co 3d": 87, "Cl 3p": 8, "the rest": 5}}, "structure": {"cell": {"a": 14.459, "b": 11.48, "c": 6.055, "beta": 96.75}, "sites": [["Rb", "4e", 0, 0.1294, 0.25], ["Na", "4e", 0, 0.6093, 0.25], ["Co", "8f", 0.2493, 0.4252, 0.0791], ["Cl", "8f", 0.1024, 0.3879, 0.1568], ["Cl", "8f", 0.1129, 0.144, 0.7633], ["Cl", "8f", 0.2579, 0.3843, 0.7064]], "relaxed_in": "r²SCAN+U+rVV10 (U = 2.3 eV on Co)", "starting_structure": "a calculated one from the Alexandria database"}, "ground_state": {"method": "r²SCAN+U+rVV10", "program": "our DFT code", "energy_above_hull_meV_per_atom": 76, "magnetic_order": "antiferromagnetic"}, "notes_on_the_results": {"notes": ["The highest energy at which Rb 4p holds most of the states is −8.78 eV, and the next band begins 3.95 eV above that.", "The remaining notes are on the crystal's structure and ground state.", "The crystal's relaxation moved far from the starting structure.", "The electrons with a U may settle in several states, and this is the lowest that a search found in this cell."]}, "run_times": {"this_property": ["Our DFT code, r²SCAN+U+rVV10 single point with density of states (20 atoms, 36 k-points, 441-point k-mesh for the density of states, spin-polarised): 4.8 min on 16 vCPUs (Intel Xeon)."]}}